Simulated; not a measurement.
{"material": "amorphous Sb₃₃Ge₃₁Te₃₆", "nominal_atomic_percent": {"Ge": 31.0, "Sb": 33.0, "Te": 36.0}, "how_its_cells_were_made": "A learned potential (a NEP) cooled 6 melts of about 100 atoms (starting temperature 1200 K) at 0.7 to 2.1 K/ps, under 0.3 GPa, and another, PET-MAD, annealed them. VASP, in r²SCAN+rVV10 without spin, then relaxed each glass's atoms and volume at 0 K. The melts were cooled under a load, which was chosen to bring six trial glasses near their measured densities. So fast a quench leaves more disorder than a real glass has, and the composition may really crystallise or unmix.", "cell": "Number 3 of 6. One cell's values scatter about the glass's.", "atoms_in_the_cell": {"Ge": 30, "Sb": 32, "Te": 35}, "structure": {"method": "A learned potential's quench, last relaxed in r²SCAN+rVV10 by our DFT code.", "cubic_cell_side_angstrom": 14.398, "positions_angstrom": {"Ge": [[2.51, 12.25, 10.78], [14.27, 8.68, 0.58], [13.45, 7.82, 2.8], [4.79, 7.99, 12.95], [8.16, 4.61, 2.49], [0.91, 13.17, 4.81], [7.63, 2.36, 3.28], [4.33, 4.58, 7.78], [1.84, 6.99, 0.12], [13.77, 9.76, 4.43], [12.03, 7.74, 10.89], [1.39, 6.64, 6.19], [1.9, 8.66, 10.02], [6.17, 13.87, 4.78], [0.14, 3.07, 13.36], [9.89, 11.41, 11.21], [9.1, 8.81, 5.18], [8.64, 10.28, 7.2], [6.85, 1.51, 9.27], [12.34, 8.7, 13.26], [11.75, 12.57, 6.79], [6.39, 9.08, 7.75], [8.48, 13.12, 4.21], [12.18, 11.73, 4.48], [8.47, 5.58, 8.64], [1.65, 4.15, 5.86], [4.78, 7.27, 4.9], [5.94, 13.65, 12.72], [10.53, 10.49, 13.43], [9.33, 0.62, 2.88]], "Sb": [[13.31, 13.72, 3.09], [8.71, 4.03, 14.33], [10.54, 1.48, 9.19], [3.41, 0.48, 7.28], [7.48, 8.84, 2.79], [4.62, 4.05, 13.18], [12.22, 4.98, 8.05], [10.24, 5.27, 4.0], [10.43, 9.52, 9.29], [3.24, 4.78, 1.28], [11.53, 1.45, 4.13], [9.91, 11.06, 3.23], [14.22, 13.74, 13.11], [0.96, 13.1, 7.57], [6.05, 6.29, 2.42], [2.48, 0.26, 14.13], [7.05, 1.87, 5.8], [12.81, 11.17, 8.84], [6.59, 1.99, 13.96], [6.55, 6.05, 13.96], [5.28, 2.09, 2.1], [9.23, 14.19, 0.33], [4.62, 13.74, 2.62], [1.78, 10.75, 3.84], [12.44, 3.29, 10.51], [6.17, 10.02, 11.79], [2.51, 1.94, 11.73], [11.54, 3.5, 2.07], [10.66, 6.68, 14.09], [11.25, 12.23, 0.93], [13.92, 5.04, 2.62], [14.11, 8.79, 6.9]], "Te": [[4.48, 0.39, 10.24], [5.51, 9.89, 4.48], [7.4, 6.87, 6.31], [6.18, 4.18, 9.62], [7.3, 8.05, 10.06], [7.57, 12.52, 10.63], [11.2, 7.64, 6.58], [4.88, 3.7, 5.31], [0.28, 0.58, 10.53], [10.48, 5.47, 10.99], [12.86, 0.53, 7.12], [9.74, 3.61, 7.2], [12.49, 1.43, 13.99], [8.62, 8.71, 13.67], [11.78, 13.19, 10.69], [2.23, 7.3, 3.77], [3.77, 12.03, 13.17], [5.17, 12.68, 6.87], [13.45, 3.91, 5.62], [0.83, 11.06, 1.02], [13.63, 5.49, 14.06], [2.61, 0.72, 4.34], [8.57, 1.98, 11.29], [3.71, 7.19, 7.59], [2.01, 3.61, 8.51], [4.28, 10.42, 9.73], [1.34, 2.63, 1.35], [2.72, 6.68, 11.97], [0.47, 10.41, 11.45], [14.17, 6.63, 9.93], [2.21, 10.4, 7.02], [3.92, 8.71, 0.86], [7.01, 12.49, 0.66], [10.77, 7.63, 2.42], [9.1, 13.0, 6.86]]}}, "density": {"method": "The volume that VASP's r²SCAN+rVV10 gave after the learned potential's quench.", "known_error": "It was about 4% under the measured density in 32 chalcogenide glasses and films.", "g_per_cm3": 5.87}, "thermal_conductivity": {"method": "Calculated by the harmonic theory of Allen and Feldman, in r²SCAN+rVV10 without spin, by our plane-wave PAW DFT code. That relaxed the cell's atoms again at its volume, to 0.003 eV/Å, and found its force constants by perturbation theory, at 300 eV and Γ. They were interpolated to 4×4×4 wavevectors. The long-ranged forces of the Born charges are left out in this cell, where the filled and empty levels at that k-point, which may be a defect's, lie within 0.5 eV, and the levels there are smeared by 0.05 eV. A mode's diffusivity sums its couplings to the others by the heat flux, and we gave that sum's delta function a Gaussian's standard deviation of 0.33 meV, which is four spacings of the lower half of the modes. The modes have Bose–Einstein statistics, and the structure is frozen at every temperature. Anharmonicity, the long free paths of sound waves, any electrons' heat and a film's interfaces are left out.", "known_error": "It usually reads low, and it failed its check on changes. For about 35 chalcogenide glasses and films at room temperature, it gave a median of about 0.75 of the measured value, and 0.6 to 1.15 for eight in ten. Most bulk selenides read about 0.7, as did Ge₂Sb₂Te₅, the best-measured film, while one laboratory's films and two Te-rich glasses mostly read high. It followed the changes among bulk Ge–Ga–Se glasses, but among like tellurides it did worse than assuming none. Other temperatures are unchecked, and many such glasses soften or crystallise below 600 K.", "cautions": ["Some of these results are doubtful; see the notes after them."], "at_300_k_w_per_m_k": 0.189, "along_x_y_and_z_at_300_k_w_per_m_k": [0.196, 0.182, 0.189], "by_temperature_w_per_m_k": {"100 K": 0.176, "150 K": 0.184, "200 K": 0.187, "250 K": 0.188, "300 K": 0.189, "400 K": 0.19, "500 K": 0.19, "600 K": 0.19}, "notes_on_the_results": {"cautions": ["In this cell, some interpolated modes away from Γ are imaginary, and are left out."]}}, "notes_on_the_results": {"remarks": ["1 of the 6 melts showed Bragg peaks at first, and ended amorphous only when cooled again, faster."]}, "run_times": ["r²SCAN+rVV10 relaxation, perturbation theory and Allen–Feldman sums in our DFT code (97 atoms): 970 s on 16 vCPUs (AMD EPYC)."]}